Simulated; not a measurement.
{"material": "amorphous SiO₂/largely crystalline HfO₂ with an oxide layer of 75% B and 25% Sn", "family": "dipole layers between amorphous silica and largely crystalline hafnia", "design": {"dopant": "Sn", "codopant": "B", "share": 75}, "added_cations_1e14_per_cm2": {"B": 5.44, "Sn": 1.81}, "method": "Learned potentials made this structure. NEP89 quenched the two films, and PET-MAD relaxed them, and then, with every mass set to 25 u, melted the middle of the stack at 5000 K, held it at 3200 K for 4.5 ps, cooled it to 1400 K in 9 ps and then to 100 K, and relaxed it. r²SCAN at 500 eV (PAW, Γ point, dipole correction) then relaxed it for up to 12 steps, towards 0.12 eV/Å. Atoms tagged 0 stayed where the potentials put them, and those tagged 2 moved as one body. The undoped stacks' and crystalline oxides' values were calculated beforehand in the DFT code, with the same PAW files. A threshold shift is the vacuum step of a blank, which is the same stack with a layer of HfO₂, less this stack's.", "check_against_measurements": "This method missed its check: for six elements, differences between mean shifts were 0.32 V off, where 0.25 was allowed and predicting no change gives 0.44. That supports a large change's direction, and not its size. The other quantities are unchecked. No measured shift was compared for B. No measured shift was compared for Sn.", "limits": "There is no silicon channel, gate metal or fixed charge, and the layer was put at the interface by hand. The potentials have no explicit long-range electrostatics. PET-MAD's energies favour large dipoles more than r²SCAN's do, so it probably exaggerates differences between layers. The slab's free faces can set its gap. The melt's height is fixed by an assumed volume for each oxide, which the added thickness mostly repeats.", "note": "This is one small glass. Its step scatters from glass to glass by 0.6 to 1.2 V, depending on the layer, so only the mean of many is a prediction. A state's shares are as the DFT code divides it among the atoms, and another division would give other shares.", "zero_of_the_shifts": "The blank only adds HfO₂ to HfO₂, which should shift nothing, yet its vacuum step lies 0.26 ± 0.05 V from that of the stack with no layer, for an unknown cause. So the zero of these shifts is unsure by about that much, and those from the blank were mostly more negative than the measured ones. This layer's mean shift is negative from the blank and positive from the stack with no layer, so the calculation doesn't show which way it moves a threshold.", "threshold_shift_of_all_cells_V": {"mean": -0.013, "standard_error": 0.08, "cells": 111, "mean_from_the_stack_with_no_layer": 0.24}, "r2SCAN": {"vacuum_step_hafnia_less_silica_eV": -1.53, "slab_gap_eV": 3.421, "highest_filled_state_shares": {"O": 0.95, "Si": 0.0, "Hf": 0.05, "B": 0.0, "Sn": 0.0}, "lowest_empty_state_shares": {"O": 0.55, "Si": 0.01, "Hf": 0.1, "B": 0.02, "Sn": 0.32}, "threshold_shift_V": 0.58, "largest_force_left_eV_per_angstrom": 0.125, "dopants": {"B": {"effective_coordination_number": 2.96, "oxygen_bond_angstrom": 1.364, "share_of_its_oxygens_on_Si": 0.41, "share_of_its_oxygens_on_Hf": 0.41}, "Sn": {"effective_coordination_number": 5.2, "oxygen_bond_angstrom": 2.054, "share_of_its_oxygens_on_Si": 0.22, "share_of_its_oxygens_on_Hf": 0.67}}, "Si_O_Si_bridges": 41, "oxygens_on_one_Si": 14, "O_O_bonds": 0}, "structure_from_the_learned_potentials": {"cell_angstrom": [10.5, 10.5, 29.0], "elements": "O O O O Si O O Si O O O Si O O Si O O Si O O O O O O O O O O Si O Si O Si O O Si O Si O O O O Si O Si O O Si O O Si Si Si O O Si O O O O O Si Si O Si Si O Si Si Si O O O O O O O O O O Hf Hf Hf Hf Hf O Hf O O Hf Hf O O O O O O O O Hf O O O Hf Hf O Hf O O Hf Hf O Hf O O Hf O O O O O O Hf O O Hf Hf Hf O O Hf Hf Hf O Hf O O O O O O O O O B O O Sn Sn O B O O O B O O O O B O B O B O", "tags": "010000101011000010001100101101100111011101101010101010001111111000110110212121212221211122121222221122121221111222212111122112112111222211111221111111111111111111111", "positions_angstrom": [[1.927, 1.31, 7.737], [7.45, 8.134, 14.389], [3.949, 4.829, 5.966], [0.362, 1.265, 5.616], [1.901, 1.433, 6.104], [4.692, 8.739, 5.481], [0.465, 6.254, 12.064], [2.369, 4.428, 6.095], [9.945, 1.171, 12.183], [0.579, 6.617, 7.539], [2.231, 5.046, 16.501], [0.131, 5.17, 13.227], [9.398, 4.539, 7.317], [5.057, 4.369, 8.166], [8.849, 8.543, 6.161], [2.846, 0.21, 5.589], [0.65, 0.217, 17.972], [0.757, 1.27, 8.853], [10.086, 7.746, 5.44], [2.122, 8.178, 5.96], [5.437, 5.081, 15.674], [7.593, 3.773, 15.478], [7.41, 8.107, 5.528], [7.438, 3.297, 8.542], [5.118, 2.256, 9.545], [5.612, 6.641, 6.775], [4.879, 7.916, 9.667], [1.477, 0.002, 9.642], [5.364, 5.053, 6.735], [8.7, 9.327, 12.394], [3.313, 1.877, 12.956], [6.166, 9.104, 7.6], [8.04, 3.655, 7.065], [1.874, 2.192, 12.344], [0.402, 5.129, 9.656], [8.778, 8.3, 9.335], [9.86, 1.13, 8.049], [10.09, 10.135, 12.696], [3.146, 0.888, 14.234], [0.509, 2.358, 10.063], [2.357, 2.89, 5.542], [7.32, 8.628, 9.867], [0.253, 6.506, 10.503], [6.804, 4.389, 6.254], [0.417, 2.401, 11.717], [1.598, 4.3, 7.551], [4.404, 6.278, 17.671], [5.981, 8.136, 6.292], [6.105, 8.498, 12.134], [1.528, 5.65, 5.341], [5.272, 1.129, 10.68], [9.491, 1.085, 6.461], [5.986, 3.564, 9.242], [8.904, 10.156, 6.01], [3.611, 9.394, 7.787], [0.962, 7.053, 6.022], [4.104, 3.206, 13.394], [1.258, 7.726, 10.054], [9.248, 6.949, 10.088], [9.764, 9.463, 9.82], [6.234, 4.052, 10.764], [7.258, 9.095, 13.088], [6.167, 7.826, 10.653], [8.875, 8.168, 7.735], [4.966, 9.235, 8.678], [0.256, 5.11, 8.055], [6.593, 6.304, 10.786], [5.483, 5.054, 17.276], [3.306, 9.262, 6.188], [0.79, 9.253, 10.345], [5.182, 10.351, 9.757], [8.444, 2.309, 6.241], [2.494, 6.618, 23.597], [3.848, 8.583, 18.617], [2.49, 1.368, 23.6], [9.325, 5.636, 14.049], [5.992, 9.058, 23.656], [9.625, 2.5, 19.834], [4.239, 1.408, 21.646], [4.635, 3.79, 17.98], [9.493, 5.247, 22.126], [4.242, 2.661, 23.23], [0.743, 7.91, 23.227], [9.57, 4.026, 18.39], [7.741, 7.911, 23.227], [8.626, 9.663, 15.84], [0.361, 9.047, 19.563], [9.597, 0.019, 20.02], [7.741, 1.411, 21.645], [0.742, 2.66, 23.228], [0.967, 1.639, 19.554], [2.493, 9.058, 23.659], [9.722, 5.295, 16.892], [0.744, 4.132, 21.839], [0.738, 1.409, 21.644], [2.493, 3.809, 23.657], [9.491, 6.615, 23.598], [7.74, 6.66, 21.643], [5.961, 5.652, 20.065], [8.275, 5.649, 15.712], [5.99, 6.617, 23.598], [9.492, 3.806, 23.651], [9.333, 7.889, 19.392], [2.495, 10.497, 22.131], [5.694, 9.703, 18.257], [5.992, 1.368, 23.6], [5.992, 5.247, 22.127], [0.822, 9.421, 11.953], [7.025, 5.389, 17.748], [7.77, 6.633, 19.424], [7.576, 1.86, 16.038], [7.742, 9.383, 21.84], [5.992, 10.497, 22.13], [9.493, 9.055, 23.651], [5.993, 3.809, 23.654], [7.868, 1.481, 19.449], [4.24, 6.658, 21.641], [5.92, 0.258, 19.998], [2.771, 5.67, 19.782], [2.07, 10.453, 20.073], [6.802, 0.06, 13.643], [4.242, 4.131, 21.84], [4.242, 7.909, 23.228], [4.35, 0.855, 17.948], [6.289, 8.057, 19.231], [7.743, 2.661, 23.228], [4.671, 2.005, 19.582], [5.815, 3.77, 14.173], [4.242, 9.381, 21.841], [1.311, 8.491, 17.768], [2.669, 4.37, 18.288], [4.473, 6.936, 19.65], [9.494, 10.496, 22.128], [0.746, 9.383, 21.841], [2.493, 5.246, 22.127], [7.742, 4.133, 21.839], [8.266, 2.671, 17.746], [7.179, 0.45, 17.703], [6.426, 2.79, 19.718], [7.955, 7.517, 16.562], [2.767, 2.718, 19.64], [9.493, 1.364, 23.6], [0.741, 6.658, 21.643], [2.519, 7.032, 15.242], [9.488, 0.006, 15.166], [10.379, 3.776, 12.394], [4.93, 9.282, 16.282], [4.099, 0.64, 15.902], [3.294, 8.025, 16.738], [10.386, 9.994, 14.28], [6.869, 1.208, 12.845], [9.193, 5.24, 19.907], [6.683, 1.132, 11.487], [5.548, 1.957, 15.637], [8.025, 8.456, 15.611], [4.116, 1.098, 11.785], [7.105, 2.335, 13.512], [0.916, 3.316, 18.194], [9.347, 1.322, 15.358], [1.436, 9.812, 17.333], [6.324, 5.15, 12.856], [2.031, 5.725, 15.341], [2.405, 9.973, 16.389], [6.393, 5.178, 11.512], [1.392, 5.154, 14.268]]}, "structure_after_r2SCAN": {"cell_angstrom": [10.5, 10.5, 29.0], "elements": "O O O O Si O O Si O O O Si O O Si O O Si O O O O O O O O O O Si O Si O Si O O Si O Si O O O O Si O Si O O Si O O Si Si Si O O Si O O O O O Si Si O Si Si O Si Si Si O O O O O O O O O O Hf Hf Hf Hf Hf O Hf O O Hf Hf O O O O O O O O Hf O O O Hf Hf O Hf O O Hf Hf O Hf O O Hf O O O O O O Hf O O Hf Hf Hf O O Hf Hf Hf O Hf O O O O O O O O O B O O Sn Sn O B O O O B O O O O B O B O B O", "tags": "010000101011000010001100101101100111011101101010101010001111111000110110212121212221211122121222221122121221111222212111122112112111222211111221111111111111111111111", "positions_angstrom": [[1.927, 1.31, 7.737], [7.315, 8.088, 14.581], [3.949, 4.829, 5.966], [0.362, 1.265, 5.616], [1.901, 1.433, 6.104], [4.692, 8.739, 5.481], [0.204, 6.274, 12.069], [2.369, 4.428, 6.095], [9.551, 1.195, 12.069], [0.579, 6.617, 7.539], [1.583, 5.449, 16.556], [-0.256, 5.19, 13.179], [9.398, 4.539, 7.317], [5.057, 4.369, 8.166], [8.849, 8.543, 6.161], [2.846, 0.21, 5.589], [0.126, 0.44, 17.799], [0.757, 1.27, 8.853], [10.086, 7.746, 5.44], [2.122, 8.178, 5.96], [4.648, 5.11, 15.495], [7.022, 4.003, 15.343], [7.41, 8.107, 5.528], [7.438, 3.297, 8.542], [5.083, 2.263, 9.477], [5.612, 6.641, 6.775], [4.825, 7.943, 9.698], [1.399, -0.025, 9.644], [5.364, 5.053, 6.735], [8.532, 9.276, 12.512], [2.977, 1.757, 12.733], [6.166, 9.104, 7.6], [8.04, 3.655, 7.065], [1.436, 2.062, 12.493], [0.404, 5.15, 9.658], [8.703, 8.299, 9.325], [9.86, 1.13, 8.049], [9.85, 10.226, 12.713], [3.11, 0.644, 13.904], [0.424, 2.348, 10.061], [2.357, 2.89, 5.542], [7.257, 8.615, 9.91], [0.147, 6.512, 10.498], [6.804, 4.389, 6.254], [0.099, 2.399, 11.682], [1.598, 4.3, 7.551], [3.883, 6.52, 17.5], [5.981, 8.136, 6.292], [6.022, 8.398, 12.216], [1.528, 5.65, 5.341], [5.01, 1.144, 10.614], [9.491, 1.085, 6.461], [5.982, 3.554, 9.227], [8.904, 10.156, 6.01], [3.611, 9.394, 7.787], [0.962, 7.053, 6.022], [3.747, 3.111, 13.126], [1.154, 7.764, 10.168], [9.161, 6.912, 10.004], [9.65, 9.467, 9.876], [6.202, 4.018, 10.764], [7.11, 9.024, 13.22], [6.104, 7.811, 10.689], [8.875, 8.168, 7.735], [4.966, 9.235, 8.678], [0.256, 5.11, 8.055], [6.513, 6.279, 10.763], [4.827, 5.201, 17.09], [3.306, 9.262, 6.188], [0.67, 9.292, 10.418], [5.209, 10.367, 9.721], [8.444, 2.309, 6.241], [1.917, 6.88, 23.433], [3.287, 8.789, 18.486], [1.913, 1.631, 23.436], [8.889, 5.662, 13.909], [5.415, 9.32, 23.492], [8.998, 2.749, 19.699], [3.662, 1.67, 21.482], [3.961, 3.994, 17.869], [8.916, 5.509, 21.962], [3.665, 2.924, 23.066], [0.166, 8.172, 23.064], [8.951, 4.235, 18.235], [7.164, 8.173, 23.063], [8.606, 9.587, 16.002], [-0.188, 9.276, 19.426], [9.061, 0.281, 19.844], [7.164, 1.673, 21.481], [0.165, 2.922, 23.064], [0.342, 1.857, 19.398], [1.916, 9.321, 23.495], [9.1, 5.494, 16.722], [0.167, 4.394, 21.676], [0.161, 1.672, 21.48], [1.916, 4.072, 23.493], [8.914, 6.877, 23.434], [7.162, 6.922, 21.479], [5.432, 5.893, 19.869], [7.707, 5.852, 15.498], [5.413, 6.879, 23.434], [8.915, 4.068, 23.487], [8.787, 8.147, 19.314], [1.918, 10.759, 21.967], [5.134, 9.895, 18.132], [5.415, 1.63, 23.436], [5.415, 5.509, 21.963], [0.638, 9.558, 12.017], [6.374, 5.52, 17.488], [7.219, 6.904, 19.077], [7.035, 2.026, 15.906], [7.165, 9.646, 21.676], [5.415, 10.759, 21.966], [8.916, 9.317, 23.487], [5.416, 4.071, 23.49], [7.264, 1.708, 19.292], [3.663, 6.92, 21.477], [5.349, 0.501, 19.83], [2.189, 5.911, 19.678], [1.511, 10.7, 19.916], [6.606, -0.024, 13.789], [3.665, 4.394, 21.676], [3.665, 8.171, 23.064], [3.768, 1.028, 17.801], [5.727, 8.316, 19.178], [7.166, 2.924, 23.064], [4.054, 2.224, 19.414], [5.285, 3.841, 14.08], [3.665, 9.644, 21.677], [0.785, 8.704, 17.616], [2.025, 4.581, 18.242], [3.942, 7.144, 19.503], [8.917, 10.759, 21.964], [0.169, 9.645, 21.677], [1.916, 5.508, 21.963], [7.165, 4.395, 21.675], [7.653, 2.875, 17.601], [6.64, 0.581, 17.501], [5.81, 3.005, 19.547], [7.452, 7.667, 16.84], [2.143, 2.928, 19.544], [8.916, 1.627, 23.436], [0.164, 6.92, 21.479], [1.975, 7.234, 15.077], [9.191, 0.085, 15.234], [10.068, 3.794, 12.324], [4.401, 9.393, 16.162], [3.608, 0.74, 15.768], [2.72, 8.188, 16.62], [10.128, 10.241, 14.306], [6.485, 1.138, 13.009], [8.57, 5.503, 19.696], [6.215, 1.084, 11.689], [4.978, 2.152, 15.604], [7.8, 8.527, 15.866], [3.603, 1.142, 11.376], [6.654, 2.284, 13.678], [0.297, 3.521, 18.049], [8.813, 1.347, 15.418], [0.91, 10.027, 17.182], [5.997, 5.185, 12.818], [1.48, 5.946, 15.292], [1.873, 10.18, 16.221], [6.243, 5.169, 11.489], [0.943, 5.183, 14.288]]}, "run_times": ["melt and quench of 2 cells with the learned potential PET-MAD, 64 runs (165 atoms): 3,891 to 7,274 s each on 4 vCPUs (AMD EPYC).", "r²SCAN relaxation, 127 runs (165 atoms): 132 to 909 s each on 16 vCPUs (AMD EPYC, Intel Xeon).", "HSE06 single point, 4 runs (165 atoms): 714 to 772 s each on 16 vCPUs (Intel Xeon)."]}